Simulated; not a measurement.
{"material": "amorphous Nb₀.₇Ti₀.₃O₁.₄₃N₀.₆₁ on Si", "family": "amorphous insulators on silicon, germanium and other cubic channels", "design": {"channel": "Si", "host": "Nb", "guest": "Ti", "share": 0.3, "nitrogen": 0.3}, "what": "band alignment of amorphous Nb₀.₇Ti₀.₃O₁.₄₃N₀.₆₁ and Si(001), as the mean of 10 stacks", "method": "A stack is periodic, with two abrupt interfaces on Si(001), and has no native oxide, interlayer, hydrogen or fixed charge. The insulator has just enough extra anions to take the electrons of the faces' cut bonds. The insulator was melted and quenched between the faces by the learned potential PET-MAD, with every mass set to 25 u, under restraints that keep the channel whole, its back bonds free of anions, the anions apart and the film unpolarised. Then r²SCAN relaxed it for up to about eight steps at one k-point, with the channel's inner planes held, and lined up the two sides by the potentials at their atoms. The insulator's edges are medians over 6 cells of the glass alone, which PET-MAD quenched and r²SCAN relaxed. They are from PBE0 with 1/ε∞ of exact exchange, in one snapshot of PET-MAD's zero-point and 300 K vibrations. The channel's edges are HSE06's at r²SCAN's lattice, with the valence edge raised as spin–orbit coupling raises r²SCAN's. The code is our DFT code, but for the channel's lattice and spin–orbit shift and the glass's ε∞, which are VASP's. The optical permittivity is from r²SCAN in VASP.", "check_against_measurements": {"summary": "This method failed its check, against internal photoemission from one group on 12 channels and photoemission from seven groups on silicon. Between channels, a change in the insulator's conduction edge over the channel's valence edge was 0.68 eV off (root mean square), where 0.5 was allowed and predicting no change gives 0.70. A change of insulator was 0.69 eV off for electrons, against 0.64, and 0.87 for holes, against 0.92. Without silica, both were about twice as far off as predicting no change. Against internal photoemission, the conduction edges of insulators other than silica lay 0.5 eV too low on silicon, on average, and 0.5 eV too high on germanium. Barriers for holes were 0.7 eV too high on average, and Al₂O₃'s and HfO₂'s on silicon 0.9 to 2.3 eV too high. Nine of the alloy channels weren't compared, SiGe among them. The channel's gap, which the barrier for electrons subtracts, is unchecked, as are the density, the permittivity and the bonds.", "properties": {}}, "caveats": ["The potential feels no long-range field, and it sets where the ions near the interface end up, and so the interface's dipole. Melting eight pairs again in r²SCAN moved their mean barriers by up to 0.7 eV, and the standard errors leave that out.", "A stack has a gap if r²SCAN gives it over 0.3 eV at its one k-point. The others are averaged in, and the mean is unsound if they are the majority.", "By our own rule, a cell is partly crystallised if its cations' strongest Bragg peak is over half a perfect crystal's. Glassy ones have 0.15 to 0.4 of it, and some lie between.", "The hybrid's gaps of these glasses can miss those of real films by about 2 eV either way. Silica's is 9.9 eV against a measured 8.9 (Afanas'ev and Stesmans, 2000)."], "percent_of_stacks_with_a_gap": 20.0, "channel_gap_ev": 1.117, "values": {"electron_barrier_ev": null, "hole_barrier_ev": null, "insulator_gap_ev": 3.186, "density_g_cm3": 4.059, "optical_permittivity": 5.724}, "standard_errors_of_sampling": {"electron_barrier_ev": 0.082, "hole_barrier_ev": 0.08, "insulator_gap_ev": 0.117, "density_g_cm3": 0.096, "optical_permittivity": 0.142}, "standard_deviation_between_stacks_ev": 0.157, "with_the_glass_edges_from": {"r2scan": {"electron_barrier_ev": null, "hole_barrier_ev": null}, "hse06": {"electron_barrier_ev": null, "hole_barrier_ev": null}, "dielectric_dependent_pbe0_at_rest": {"electron_barrier_ev": null, "hole_barrier_ev": null}}, "partly_crystallised_but_counted_with_the_rest": {"stacks": "0 of 10", "cells_of_the_glass": "0 of 6"}, "definitions": "The barrier for holes is the channel's valence edge less the insulator's, and that for electrons is the insulator's conduction edge less the channel's. By our own rule, the glass's valence edge passes over one filled level for every 20 anions, which in oxides usually puts it 0.2 to 0.7 eV under the highest, and with nitrogen can put it further. Its conduction edge passes over up to as many empty levels that are spread over fewer than ten atoms.", "notes_on_the_results": {"why_null": "Most of this design's stacks have no gap, so charge can cross their interfaces and pin the line-up. The mean barriers are left null, as are those of each stack with no gap."}, "run_times": ["r²SCAN and HSE06 on the channel's crystal in our DFT code (8 atoms): 26 s on 16 vCPUs (Intel Xeon).", "melt, quench and vibrations of the glass with PET-MAD, 6 runs (104 atoms): 1,913 to 2,524 s each on 4 vCPUs (AMD EPYC).", "r²SCAN relaxation of the glass in our DFT code, 6 runs (104 atoms): 261 to 782 s each on 16 vCPUs (AMD EPYC, Intel Xeon).", "levels of the glass in our DFT code, once with HSE06 and twice with dielectric-dependent PBE0, 6 runs (104 atoms): 285 to 558 s each on 16 vCPUs (AMD EPYC, Intel Xeon).", "melt and quench of the insulator on the channel with PET-MAD, 10 runs (224 atoms): 581 to 1,327 s each on 16 vCPUs (AMD EPYC, Intel Xeon).", "r²SCAN relaxation of the stack in our DFT code, 10 runs (224 atoms): 144 to 467 s each on 16 vCPUs (AMD EPYC, Intel Xeon)."]}